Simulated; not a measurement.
{"formula": "SrCo4In6", "space_group": "Fmm2", "property": "Bader charges", "method": {"name": "r²SCAN, with Bader's analysis of the density", "program": "our DFT code", "known_error": "In our tests on over 100 crystals, our DFT code's and VASP's mean charges of an element differed by 0.01 e in the median, and by about 0.3 e at most, in perchlorates, where our DFT code's match a calculation with all the electrons."}, "notes": ["Sites are numbered by element in the order of the structure's list, and are given only where an element's atoms differ by 0.05 e or more.", "A Bader charge is not an oxidation state: in a salt it's usually smaller, and in an alloy it also counts how the atoms share the space.", "Our own script averages the atoms' charges, and gives any maximum of the density on a bond between two like atoms of a non-metal or metalloid to those atoms.", "Electrons between the atoms, as in an electride, count as an atom's unless the density has a maximum there.", "The remaining notes are on the crystal's structure and ground state.", "r²SCAN puts the magnetic metals Cr, Fe and Co too low in energy beside many of their compounds, so one that has been made can seem unstable, most of all where that element is among its competing phases.", "r²SCAN can give a metal moments that are too large, or that the real one lacks, and can choose the wrong order."], "values": {"mean_charges_e": {"Sr": 1.31, "Co": -0.34, "In": 0.01}, "charges_of_unlike_sites_e": {"Co1": -0.43, "Co2": -0.25, "In1": 0.03, "In2": 0.03, "In3": -0.03}, "mean_basin_volumes_Å3": {"Sr": 19.1, "Co": 15.2, "In": 24.3}}, "structure": {"cell": {"a": 9.496, "b": 9.967, "c": 9.557}, "sites": [["Sr", "4a", 0, 0, 0], ["Co", "8c", 0, 0.1513, 0.4568], ["Co", "8d", 0.1358, 0, 0.5912], ["In", "8b", 0.25, 0.25, 0.0102], ["In", "8c", 0, 0.2106, 0.7303], ["In", "8d", 0.1806, 0, 0.3029]], "relaxed_in": "r²SCAN", "starting_structure": "a calculated one from the Alexandria database"}, "ground_state": {"method": "r²SCAN", "program": "our DFT code", "energy_above_hull_meV_per_atom": 103, "magnetic_order": "ferromagnetic", "kind_of_order_is_decided_in_this_method": false}, "notes_on_the_results": {"notes": ["The remaining notes are on the crystal's structure and ground state.", "The crystal's relaxation began in space group I-42m with 11 atoms in the primitive cell, and didn't keep that symmetry."]}, "run_times": {"this_property": ["Our DFT code, r²SCAN single point with Bader charges (22 atoms, 192 k-points, spin-polarised): 2.5 min on 16 vCPUs (AMD EPYC)."]}}